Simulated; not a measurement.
{"material": "amorphous SiO₂/largely crystalline HfO₂ with an oxide layer of 50% Nd and 50% W", "family": "dipole layers between amorphous silica and largely crystalline hafnia", "design": {"dopant": "W", "codopant": "Nd", "share": 50}, "added_cations_1e14_per_cm2": {"Nd": 3.63, "W": 3.63}, "method": "Learned potentials made this structure. NEP89 quenched the two films, and PET-MAD relaxed them, and then, with every mass set to 25 u, melted the middle of the stack at 5000 K, held it at 3200 K for 4.5 ps, cooled it to 1400 K in 9 ps and then to 100 K, and relaxed it. r²SCAN in our DFT code at 500 eV (PAW, Γ point, dipole correction) then relaxed it for up to 12 steps, towards 0.12 eV/Å. Atoms tagged 0 stayed where the potentials put them, and those tagged 2 moved as one body. The undoped stacks' and crystalline oxides' values were calculated beforehand in our DFT code, with the same PAW files. A threshold shift is the vacuum step of a blank, which is the same stack with a layer of HfO₂, less this stack's. The learned potential is poor for open 4f shells, so it melted La in place of Nd, and only the DFT relaxation tells the two apart. There Nd is trivalent, with its 4f electrons held in the core, so their levels are left out of the gap.", "check_against_measurements": "This method missed its check: for six elements, differences between mean shifts were 0.32 V off, where 0.25 was allowed and predicting no change gives 0.44. That supports a large change's direction, and not its size. The other quantities are unchecked. No measured shift was compared for Nd. No measured shift was compared for W.", "limits": "There is no silicon channel, gate metal or fixed charge, and the layer was put at the interface by hand. The potentials have no explicit long-range electrostatics. PET-MAD's energies favour large dipoles more than r²SCAN's do, so it probably exaggerates differences between layers. The slab's free faces can set its gap. The melt's height is fixed by an assumed volume for each oxide, which the added thickness mostly repeats.", "note": "This is one small glass. Its step scatters from glass to glass by 0.6 to 1.2 V, depending on the layer, so only the mean of many is a prediction. A state's shares are as our DFT code divides it among the atoms, and another division would give other shares.", "caution": "Some of these results are doubtful; see the notes after them.", "zero_of_the_shifts": "The blank only adds HfO₂ to HfO₂, which should shift nothing, yet its vacuum step lies 0.26 ± 0.05 V from that of the stack with no layer, for an unknown cause. So the zero of these shifts is unsure by about that much, and those from the blank were mostly more negative than the measured ones.", "threshold_shift_of_all_cells_V": {"mean": -0.322, "standard_error": 0.081, "cells": 128, "mean_from_the_stack_with_no_layer": -0.058}, "r2SCAN": {"vacuum_step_hafnia_less_silica_eV": -2.414, "slab_gap_eV": 2.641, "highest_filled_state_shares": {"Si": 0.03, "O": 0.96, "Hf": 0.0, "W": 0.0, "Nd": 0.01}, "lowest_empty_state_shares": {"Si": 0.0, "O": 0.39, "Hf": 0.07, "W": 0.54, "Nd": 0.0}, "threshold_shift_V": 0.888, "largest_force_left_eV_per_angstrom": 0.683, "dopants": {"Nd": {"effective_coordination_number": 4.53, "oxygen_bond_angstrom": 2.322, "share_of_its_oxygens_on_Si": 0.27, "share_of_its_oxygens_on_Hf": 0.47}, "W": {"effective_coordination_number": 4.4, "oxygen_bond_angstrom": 1.831, "share_of_its_oxygens_on_Si": 0.2, "share_of_its_oxygens_on_Hf": 0.5}}, "Si_O_Si_bridges": 43, "oxygens_on_one_Si": 10, "O_O_bonds": 0}, "structure_from_the_learned_potentials": {"cell_angstrom": [10.5, 10.5, 30.0], "elements": "Si Si O O Si O Si O Si Si O O O O O O Si O O Si O O Si O O O O O Si O O O O Si O O Si Si O O Si O Si Si O O Si Si O O O O O O Si O O O O O O O Si O O Si O Si Si O O Si O O O Hf Hf O Hf Hf O Hf Hf O O O O O O Hf O O O O O O O O O Hf Hf O O O Hf Hf O O O Hf O O O O Hf O Hf O O Hf Hf O Hf Hf Hf Hf O O O O O Hf O Hf O O O O O Hf O O O Hf O O O O O O O O W O W O O Nd Nd O W O O Nd O O O O Nd W", "tags": "10101111000111100010000110110000000110011110001110101001110001100001000111221222111212212211122122212112111212222121112212112121112222112121112211111111111111111111111111", "positions_angstrom": [[0.24, 1.414, 14.268], [3.743, 7.962, 6.173], [9.028, 5.889, 17.674], [6.683, 7.696, 8.068], [10.227, 4.924, 10.744], [1.214, 7.852, 9.446], [7.097, 0.153, 11.852], [2.722, 5.63, 9.24], [7.82, 4.75, 7.226], [2.595, 2.684, 7.503], [5.491, 1.182, 6.34], [10.403, 8.539, 13.108], [4.119, 6.043, 12.334], [5.867, 0.636, 12.81], [6.4, 10.124, 10.457], [7.615, 5.301, 8.745], [2.109, 6.927, 8.483], [10.08, 1.79, 8.339], [6.53, 5.011, 12.389], [6.416, 6.373, 8.953], [4.412, 10.348, 8.302], [3.906, 3.559, 7.822], [4.159, 0.345, 6.765], [7.904, 9.448, 12.596], [6.554, 6.986, 14.228], [9.396, 4.462, 7.063], [3.778, 2.303, 13.165], [4.254, 0.96, 10.779], [6.806, 7.455, 6.456], [1.114, 6.364, 7.351], [6.284, 1.548, 8.836], [2.072, 2.208, 8.939], [2.573, 7.153, 5.321], [4.028, 4.717, 8.943], [5.128, 5.672, 8.29], [7.654, 2.216, 14.92], [10.091, 7.734, 9.517], [6.64, 1.864, 7.271], [7.368, 5.939, 6.201], [1.508, 2.085, 15.02], [9.379, 2.394, 11.819], [0.74, 5.307, 11.921], [9.034, 8.337, 12.243], [9.496, 8.738, 6.528], [3.752, 9.564, 5.873], [1.523, 3.654, 6.829], [4.303, 0.96, 12.436], [0.546, 2.444, 9.448], [4.687, 4.331, 10.403], [0.493, 5.216, 5.133], [9.058, 3.919, 11.343], [6.892, 3.44, 6.993], [6.622, 5.454, 16.744], [9.544, 8.254, 8.089], [1.056, 6.641, 5.759], [9.697, 6.237, 9.952], [9.454, 8.64, 10.702], [0.397, 4.039, 9.553], [3.296, 7.754, 7.738], [2.926, 1.389, 6.612], [8.011, 1.134, 6.873], [0.098, 1.824, 10.871], [5.297, 5.486, 11.43], [10.473, 7.84, 5.576], [5.292, 7.533, 5.841], [9.605, 1.288, 6.845], [10.063, 10.273, 6.463], [5.291, 0.472, 9.576], [0.107, 3.94, 6.125], [7.954, 8.522, 5.986], [10.096, 2.412, 5.737], [7.424, 5.942, 13.372], [3.376, 5.46, 20.358], [2.241, 9.561, 17.669], [1.899, 3.994, 23.05], [8.619, 0.493, 24.432], [4.748, 4.049, 20.752], [4.618, 7.499, 22.856], [3.372, 0.495, 24.441], [6.033, 2.244, 23.331], [6.106, 9.476, 15.713], [4.392, 7.159, 20.718], [4.736, 0.666, 20.713], [9.87, 3.997, 22.845], [5.552, 9.238, 21.003], [9.869, 0.496, 22.849], [4.668, 2.248, 24.808], [2.903, 4.756, 15.285], [4.618, 0.499, 22.853], [0.786, 5.745, 23.331], [5.382, 4.263, 18.837], [3.438, 10.261, 13.219], [4.385, 1.495, 16.189], [9.867, 7.496, 22.846], [1.898, 7.497, 23.051], [2.692, 7.945, 19.799], [9.916, 2.248, 24.806], [7.476, 9.246, 24.855], [7.476, 5.741, 24.86], [4.915, 2.341, 17.963], [6.033, 9.245, 23.333], [3.012, 3.134, 17.638], [5.355, 3.734, 14.928], [2.226, 2.245, 24.867], [9.749, 7.574, 20.81], [6.266, 7.475, 16.103], [0.116, 5.796, 21.151], [2.227, 9.246, 24.866], [8.716, 2.15, 20.848], [3.371, 7.495, 24.443], [7.148, 0.495, 23.04], [4.618, 4.003, 22.856], [1.898, 0.495, 23.053], [5.501, 7.228, 19.102], [0.785, 2.245, 23.335], [5.811, 2.262, 21.248], [7.062, 5.708, 18.758], [3.666, 2.41, 19.966], [9.917, 9.241, 24.806], [8.622, 7.492, 24.432], [9.743, 3.87, 20.66], [7.475, 2.243, 24.854], [9.485, 0.447, 20.565], [7.099, 8.939, 19.503], [0.784, 9.244, 23.334], [3.314, 2.838, 15.046], [7.148, 3.995, 23.041], [4.325, 7.41, 16.391], [0.846, 2.298, 21.164], [8.536, 6.824, 12.567], [7.145, 7.493, 23.048], [3.371, 3.995, 24.442], [9.917, 5.742, 24.803], [8.621, 3.992, 24.43], [6.777, 2.776, 17.199], [9.483, 8.23, 15.969], [4.668, 5.746, 24.817], [7.429, 8.152, 17.648], [2.225, 5.746, 24.862], [1.67, 2.31, 19.32], [5.83, 5.732, 21.241], [8.431, 9.27, 21.08], [4.67, 9.248, 24.812], [6.031, 5.743, 23.339], [9.901, 2.46, 13.353], [2.233, 8.329, 11.77], [8.026, 7.145, 19.94], [0.551, 0.571, 19.106], [9.878, 0.565, 15.307], [2.154, 8.375, 14.554], [0.922, 0.472, 13.082], [5.396, 0.559, 18.825], [1.739, 9.42, 19.347], [1.127, 6.538, 16.77], [1.656, 9.27, 13.086], [0.042, 8.169, 18.852], [8.262, 10.489, 18.881], [3.23, 5.585, 17.458], [8.0, 0.214, 16.417], [8.103, 4.495, 19.821], [10.084, 7.236, 17.264], [2.845, 0.032, 20.238], [8.035, 4.878, 14.494], [2.228, 6.036, 13.354], [8.103, 1.408, 11.638], [0.468, 3.762, 19.037], [0.56, 9.234, 21.074], [6.043, 6.64, 10.496], [3.868, 9.703, 15.716], [6.97, 3.703, 15.547]]}, "structure_after_r2SCAN": {"cell_angstrom": [10.5, 10.5, 30.0], "elements": "Si Si O O Si O Si O Si Si O O O O O O Si O O Si O O Si O O O O O Si O O O O Si O O Si Si O O Si O Si Si O O Si Si O O O O O O Si O O O O O O O Si O O Si O Si Si O O Si O O O Hf Hf O Hf Hf O Hf Hf O O O O O O Hf O O O O O O O O O Hf Hf O O O Hf Hf O O O Hf O O O O Hf O Hf O O Hf Hf O Hf Hf Hf Hf O O O O O Hf O Hf O O O O O Hf O O O Hf O O O O O O O O W O W O O Nd Nd O W O O Nd O O O O Nd W", "tags": "10101111000111100010000110110000000110011110001110101001110001100001000111221222111212212211122122212112111212222121112212112121112222112121112211111111111111111111111111", "positions_angstrom": [[0.284, 1.407, 14.197], [3.743, 7.962, 6.173], [9.456, 5.591, 17.489], [6.683, 7.696, 8.068], [10.22, 4.926, 10.713], [1.221, 7.853, 9.444], [7.129, 0.138, 11.816], [2.72, 5.627, 9.234], [7.82, 4.75, 7.226], [2.595, 2.684, 7.503], [5.491, 1.182, 6.34], [10.472, 8.526, 13.021], [4.096, 6.117, 12.296], [5.898, 0.568, 12.803], [6.421, 10.105, 10.432], [7.615, 5.301, 8.745], [2.109, 6.927, 8.483], [10.08, 1.79, 8.339], [6.473, 5.02, 12.409], [6.416, 6.373, 8.953], [4.412, 10.348, 8.302], [3.906, 3.559, 7.822], [4.159, 0.345, 6.765], [7.952, 9.458, 12.58], [6.659, 6.999, 14.202], [9.396, 4.462, 7.063], [3.91, 2.345, 13.15], [4.291, 0.974, 10.765], [6.806, 7.455, 6.456], [1.114, 6.364, 7.351], [6.284, 1.548, 8.836], [2.072, 2.208, 8.939], [2.573, 7.153, 5.321], [4.028, 4.717, 8.943], [5.128, 5.672, 8.29], [7.478, 2.233, 14.596], [10.101, 7.741, 9.5], [6.64, 1.864, 7.271], [7.368, 5.939, 6.201], [1.51, 2.102, 14.988], [9.371, 2.409, 11.788], [0.734, 5.281, 11.89], [9.073, 8.356, 12.186], [9.496, 8.738, 6.528], [3.752, 9.564, 5.873], [1.523, 3.654, 6.829], [4.366, 0.988, 12.407], [0.548, 2.45, 9.435], [4.681, 4.336, 10.408], [0.493, 5.216, 5.133], [9.039, 3.932, 11.318], [6.892, 3.44, 6.993], [7.094, 5.465, 16.583], [9.544, 8.254, 8.089], [1.056, 6.641, 5.759], [9.699, 6.25, 9.939], [9.472, 8.683, 10.655], [0.381, 4.041, 9.525], [3.296, 7.754, 7.738], [2.926, 1.389, 6.612], [8.011, 1.134, 6.873], [0.096, 1.837, 10.86], [5.264, 5.514, 11.416], [10.473, 7.84, 5.576], [5.292, 7.533, 5.841], [9.605, 1.288, 6.845], [10.063, 10.273, 6.463], [5.308, 0.462, 9.562], [0.107, 3.94, 6.125], [7.954, 8.522, 5.986], [10.096, 2.412, 5.737], [7.47, 5.966, 13.272], [3.862, 5.559, 19.906], [2.658, 9.543, 17.148], [2.433, 3.953, 22.622], [9.152, 0.452, 24.004], [5.101, 4.031, 20.35], [5.151, 7.458, 22.428], [3.906, 0.454, 24.013], [6.566, 2.204, 22.903], [6.471, 9.434, 15.859], [4.963, 7.212, 20.238], [5.168, 0.648, 20.231], [10.403, 3.956, 22.418], [6.084, 9.229, 20.563], [10.402, 0.455, 22.422], [5.202, 2.208, 24.38], [2.886, 4.762, 15.008], [5.151, 0.458, 22.426], [1.319, 5.704, 22.904], [5.796, 4.241, 18.486], [3.493, 10.297, 13.186], [4.547, 1.321, 15.959], [10.4, 7.456, 22.418], [2.432, 7.456, 22.623], [3.283, 8.007, 19.288], [10.45, 2.207, 24.378], [8.01, 9.205, 24.427], [8.009, 5.7, 24.432], [5.252, 2.404, 17.532], [6.566, 9.204, 22.906], [3.303, 3.156, 17.239], [5.343, 3.772, 15.459], [2.759, 2.205, 24.439], [10.376, 7.488, 20.386], [6.619, 7.44, 16.101], [0.725, 5.718, 20.737], [2.76, 9.205, 24.438], [9.273, 2.064, 20.57], [3.904, 7.455, 24.015], [7.681, 0.454, 22.612], [5.152, 3.962, 22.428], [2.431, 0.455, 22.625], [6.19, 7.331, 18.638], [1.319, 2.204, 22.907], [6.21, 2.245, 20.837], [7.543, 5.518, 18.606], [4.095, 2.429, 19.505], [10.451, 9.201, 24.378], [9.155, 7.451, 24.004], [10.257, 3.783, 20.284], [8.008, 2.202, 24.427], [10.01, 0.381, 20.212], [7.739, 8.827, 19.215], [1.318, 9.204, 22.906], [3.32, 2.827, 15.017], [7.682, 3.954, 22.613], [4.645, 7.365, 16.238], [1.396, 2.259, 20.759], [8.538, 6.842, 12.429], [7.678, 7.452, 22.62], [3.904, 3.954, 24.014], [10.45, 5.702, 24.375], [9.154, 3.952, 24.003], [7.359, 2.79, 17.027], [9.711, 7.316, 15.257], [5.201, 5.705, 24.39], [8.394, 8.086, 17.327], [2.758, 5.705, 24.434], [2.101, 2.207, 18.864], [6.323, 5.703, 20.752], [9.011, 9.164, 20.742], [5.203, 9.207, 24.384], [6.564, 5.702, 22.911], [9.906, 2.456, 13.324], [2.309, 8.449, 11.654], [8.608, 7.003, 19.663], [0.966, 0.495, 18.674], [9.918, 0.531, 15.211], [2.278, 8.334, 14.435], [0.981, 0.496, 13.015], [5.872, 0.703, 18.387], [2.146, 9.356, 18.81], [1.37, 6.581, 16.713], [1.696, 9.284, 13.018], [0.48, 8.235, 18.472], [8.647, 10.505, 18.624], [3.412, 5.612, 17.083], [8.063, 0.462, 16.356], [8.508, 4.305, 19.676], [10.16, 7.092, 16.906], [3.27, 0.076, 19.664], [8.154, 4.85, 14.29], [2.184, 6.1, 13.282], [8.097, 1.42, 11.612], [0.828, 3.601, 18.591], [1.142, 9.183, 20.698], [6.046, 6.646, 10.496], [4.253, 9.594, 15.34], [7.135, 3.737, 15.405]]}, "notes_on_the_results": {"known_limit": "Where our DFT code holds a lanthanide's 4f shell in the core, it uses pslibrary's PAW files with an added f projector. That projector was set by agreement with VASP, so a repeat in VASP isn't wholly independent. "}, "run_times": ["melt and quench of 2 cells with the learned potential PET-MAD, 64 runs (170 atoms): 2,180 to 5,684 s each on 4 vCPUs (AMD EPYC, Intel Xeon).", "r²SCAN relaxation in our DFT code, 128 runs (170 atoms): 143 to 1,262 s each on 16 vCPUs (AMD EPYC, Intel Xeon).", "HSE06 single point in our DFT code, 4 runs (170 atoms): 430 to 771 s each on 16 vCPUs (AMD EPYC, Intel Xeon)."]}